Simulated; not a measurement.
{"formula": "KUNbO6", "space_group": "Pnma", "property": "band gap", "method": {"name": "HSE06, without phonons or spin–orbit coupling, but for the values that name the coupling", "program": "dft", "known_error": ""}, "notes": ["The change that spin–orbit coupling makes to the gap is from HSE06 made self-consistent with it.", "HSE06's band edges weren't searched for again with the coupling, so its gap with that may really be narrower.", "Coordinates of k are in the reciprocal axes of the conventional cell."], "caution": "The crystal's structure or ground state is in some doubt; see the notes after the results.", "values": {"band_gap_eV": 3.92, "gap_type": "direct", "valence_top_at": "Γ", "conduction_bottom_at": "Γ", "least_direct_gap_eV": 3.92, "band_gap_with_spin_orbit_eV": 3.69, "least_direct_gap_with_spin_orbit_eV": 3.69}, "structure": {"cell": {"a": 10.302, "b": 7.579, "c": 13.444}, "sites": [["K", "8d", 0.1427, 0.0084, 0.0588], ["U", "4c", 0.1469, 0.25, 0.7765], ["U", "4c", 0.3151, 0.25, 0.2994], ["Nb", "8d", 0.047, 0.0006, 0.3917], ["O", "4c", 0.0467, 0.25, 0.8894], ["O", "4c", 0.1034, 0.25, 0.3841], ["O", "4c", 0.2171, 0.25, 0.1876], ["O", "4c", 0.2546, 0.25, 0.6698], ["O", "4c", 0.4122, 0.25, 0.4144], ["O", "4c", 0.4816, 0.25, 0.8572], ["O", "8d", 0.058, 0.532, 0.7323], ["O", "8d", 0.107, 0.5492, 0.528], ["O", "8d", 0.2319, 0.5296, 0.3438]], "relaxed_in": "r²SCAN", "starting_structure": "a calculated one from the Materials Project"}, "ground_state": {"method": "r²SCAN", "program": "dft", "energy_above_hull_meV_per_atom": 0, "band_gap_eV": 2.4, "band_gap_with_spin_orbit_eV": 2.09, "magnetic_order": "none"}, "notes_on_the_results": {"notes": ["The valence bands are as high at a point near k = (0.17, 0, 0), to within 0.01 eV.", "A uranyl group also absorbs light from about 2.5 eV (Skrodzki et al., 2018, Sci. Rep. 8, 11629), by an excitation within the group, which a band gap leaves out.", "The remaining notes are on the crystal's structure and ground state.", "The ground state's band edges weren't searched for again with spin–orbit coupling, so its gap with that may be too wide."]}, "run_times": {"this_property": ["HSE06 single point with band energies, 2 runs (72 atoms, 4 k-points): 6.5 min (bands at 1 k-point) and 16 min (bands at 7 k-points) on 32 vCPUs (Intel Xeon).", "HSE06+SOC single point with band energies (72 atoms, 4 k-points, bands at 1 k-point): 65 min on 16 vCPUs (Intel Xeon).", "Together these used 30 vCPU-hours."]}}